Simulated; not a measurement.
{"material": "amorphous SiO₂/largely crystalline HfO₂ with an oxide layer of 50% Na and 50% Tc, at 10.9×10¹⁴ cations/cm²", "family": "thinner and thicker dipole layers between amorphous silica and largely crystalline hafnia", "design": {"dopant": "Na", "codopant": "Tc", "share": 50, "cations": 12}, "added_cations_1e14_per_cm2": {"Na": 5.44, "Tc": 5.44}, "method": "Learned potentials made this structure. NEP89 quenched the two films, and PET-MAD relaxed them, and then, with every mass set to 25 u, melted the middle of the stack at 5000 K, held it at 3200 K for 4.5 ps, cooled it to 1400 K in 9 ps and then to 100 K, and relaxed it. r²SCAN at 500 eV (PAW, Γ point, dipole correction) then relaxed it for up to 12 steps, towards 0.12 eV/Å. Atoms tagged 0 stayed where the potentials put them, and those tagged 2 moved as one body. The undoped stacks' and crystalline oxides' values were calculated beforehand in the DFT code, with the same PAW files. A threshold shift is the vacuum step of a blank, which is the same stack with a layer of HfO₂, less this stack's. In trials with Tc alone, at eight cations a cell, no chain of bonds joined the silica to the hafnia in 8 of 11 cells. The shift of such a cell is that of two separate faces with the oxide between them, and not of a bonded gate stack. The blank's layer has as many cations as this one. What HSE06 adds to the blank is taken from a blank with eight. No cell was tested for whether bonds still join the silica to the hafnia.", "check_against_measurements": "At this dose the method failed its check. With La, Al and Y, mean shifts from the blank were 0.37 V off, where predicting no shift gives 0.29, though the three came out in the measured order. From the stack with no layer, which wasn't the check's zero, they were 0.20 V off. The measured values were interpolated or scaled from other doses, and the other elements and quantities are unchecked at this one. No measured shift was compared for Na. No measured shift was compared for Tc.", "limits": "There is no silicon channel, gate metal or fixed charge, and the layer was put at the interface by hand. The potentials have no explicit long-range electrostatics. PET-MAD's energies favour large dipoles more than r²SCAN's do, so it probably exaggerates differences between layers. The slab's free faces can set its gap. The melt's height is fixed by an assumed volume for each oxide, which the added thickness mostly repeats.", "note": "This is one small glass. Its step scatters from glass to glass by 0.6 to 1.2 V, depending on the layer, so only the mean of many is a prediction. A state's shares are as the DFT code divides it among the atoms, and another division would give other shares.", "zero_of_the_shifts": "The blank only adds HfO₂ to HfO₂, which should shift nothing, yet its vacuum step lies 0.41 ± 0.05 V from that of the stack with no layer, for an unknown cause. So the zero of these shifts is unsure by about that much, and those from the blank were mostly more negative than the measured ones.", "left_out_of_the_mean_because": "the gap was under 0.2 eV", "r2SCAN": {"vacuum_step_hafnia_less_silica_eV": 0.439, "slab_gap_eV": 0.021, "highest_filled_state_shares": {"O": 0.93, "Si": 0.0, "Hf": 0.05, "Na": 0.01, "Tc": 0.02}, "lowest_empty_state_shares": {"O": 0.5, "Si": 0.0, "Hf": 0.01, "Na": 0.01, "Tc": 0.49}, "threshold_shift_V": -1.451, "largest_force_left_eV_per_angstrom": 0.71, "dopants": {"Na": {"effective_coordination_number": 4.99, "oxygen_bond_angstrom": 2.364, "share_of_its_oxygens_on_Si": 0.41, "share_of_its_oxygens_on_Hf": 0.28}, "Tc": {"effective_coordination_number": 3.87, "oxygen_bond_angstrom": 1.722, "share_of_its_oxygens_on_Si": 0.04, "share_of_its_oxygens_on_Hf": 0.3}}, "Si_O_Si_bridges": 45, "oxygens_on_one_Si": 6, "O_O_bonds": 0}, "structure_from_the_learned_potentials": {"cell_angstrom": [10.5, 10.5, 32.0], "elements": "O O Si O O O O O O Si Si O Si Si Si O O O Si O O O Si O O O Si Si O O Si O O O Si O Si O O Si O O O O O Si O Si O Si Si O O Si Si Si O O O O O Si O O O O Si Si O O O O Hf O O Hf Hf O O Hf O O O Hf O O O O O O O O O Hf O O O Hf Hf O O Hf O Hf O O Hf O Hf O Hf O O O Hf O Hf Hf O O O O O Hf Hf O Hf Hf Hf Hf O O O O O O Hf O O O O Hf O O O Na O O Tc Na O O O Tc Tc O O Na O O O O Na O Na Tc Tc O O O O O Na O O O O Tc O O", "tags": "011110111000001011111011111000010110111000100010011000110110111011010101211221211111222112112222112221111222212121111222221121121111112211222222111111111111111111111111111111111111", "positions_angstrom": [[4.499, 5.243, 8.143], [1.957, 2.551, 9.766], [6.822, 6.646, 13.999], [8.234, 7.471, 10.681], [3.448, 7.478, 11.654], [5.368, 9.921, 7.973], [0.115, 5.489, 13.283], [10.49, 0.787, 11.163], [8.346, 4.957, 11.431], [0.792, 3.009, 8.794], [7.914, 2.068, 6.519], [8.447, 5.785, 8.653], [2.76, 0.124, 5.779], [0.438, 2.083, 6.009], [8.779, 6.003, 10.221], [2.792, 8.955, 5.366], [4.464, 3.347, 9.996], [10.376, 5.79, 10.642], [5.911, 9.962, 13.039], [8.247, 7.234, 13.416], [9.858, 8.856, 12.124], [0.823, 3.657, 5.624], [4.678, 6.449, 11.988], [6.05, 1.181, 10.0], [4.444, 9.739, 12.315], [6.65, 7.196, 15.505], [2.987, 3.296, 10.775], [3.788, 9.513, 8.167], [1.086, 4.467, 8.075], [6.609, 2.054, 5.514], [2.963, 7.455, 6.196], [2.832, 4.973, 10.441], [4.731, 3.863, 5.889], [6.72, 5.052, 13.906], [4.323, 4.942, 9.699], [4.02, 1.155, 5.361], [5.511, 4.046, 13.353], [2.938, 10.433, 15.177], [5.72, 7.273, 12.932], [8.201, 5.135, 7.196], [9.337, 1.757, 5.766], [6.716, 5.608, 6.627], [6.095, 3.37, 11.962], [8.079, 3.522, 7.223], [2.84, 0.066, 7.398], [6.01, 0.874, 8.389], [8.143, 1.865, 11.283], [5.057, 2.26, 6.047], [9.622, 5.495, 6.426], [9.672, 2.187, 11.025], [6.539, 1.917, 11.408], [3.342, 8.028, 7.674], [1.396, 0.926, 5.319], [5.08, 5.308, 6.614], [3.368, 9.084, 11.326], [9.921, 4.854, 12.019], [7.493, 1.018, 7.71], [0.471, 0.131, 13.678], [5.269, 5.993, 10.535], [1.676, 6.366, 6.213], [4.314, 5.145, 12.87], [8.353, 8.226, 12.114], [9.873, 2.878, 9.571], [4.261, 6.503, 5.816], [3.54, 9.487, 9.786], [2.857, 2.724, 12.212], [0.707, 5.04, 6.563], [0.4, 10.095, 12.129], [0.707, 1.94, 7.591], [1.843, 9.449, 11.771], [5.08, 1.998, 7.66], [4.31, 1.986, 17.34], [9.064, 4.684, 25.142], [7.262, 10.205, 20.966], [1.317, 8.126, 14.72], [3.813, 2.098, 26.248], [7.313, 2.098, 26.25], [0.073, 10.332, 21.002], [5.562, 6.047, 26.623], [9.106, 8.942, 21.363], [2.069, 10.232, 23.06], [9.887, 4.281, 16.346], [8.994, 10.167, 23.034], [7.301, 6.411, 22.444], [0.309, 8.821, 24.866], [9.065, 3.242, 26.672], [3.812, 8.82, 24.863], [9.098, 9.587, 18.913], [2.381, 2.066, 22.164], [3.816, 6.098, 24.664], [7.454, 6.064, 18.117], [3.795, 4.682, 21.089], [7.307, 8.819, 24.865], [9.057, 9.933, 25.149], [7.31, 6.1, 24.664], [9.058, 0.798, 26.622], [2.015, 4.806, 23.013], [1.879, 3.771, 21.232], [5.56, 9.937, 25.152], [7.317, 3.57, 24.856], [2.062, 3.24, 26.666], [0.387, 1.038, 22.459], [5.65, 10.159, 23.11], [5.833, 8.86, 20.501], [9.017, 4.959, 22.992], [0.313, 6.101, 24.663], [5.565, 4.686, 25.141], [5.561, 0.802, 26.629], [0.309, 7.344, 26.252], [7.345, 2.488, 21.073], [3.811, 7.344, 26.252], [5.938, 8.826, 18.436], [9.056, 8.488, 26.677], [5.624, 4.936, 23.015], [9.054, 3.637, 21.427], [7.527, 7.685, 20.821], [7.272, 1.02, 22.537], [0.311, 2.097, 26.246], [2.06, 6.045, 26.619], [3.815, 3.569, 24.854], [2.061, 0.798, 26.619], [0.308, 0.85, 24.663], [9.015, 7.5, 22.878], [0.314, 6.465, 22.442], [7.307, 7.344, 26.253], [7.28, 3.618, 16.892], [5.96, 8.765, 16.467], [2.06, 9.932, 25.147], [5.674, 3.679, 21.333], [3.775, 6.171, 22.547], [0.269, 5.007, 21.039], [0.904, 2.224, 15.385], [9.446, 1.528, 17.277], [4.157, 9.871, 20.967], [3.818, 0.85, 24.665], [2.06, 8.487, 26.675], [3.878, 0.628, 22.512], [5.81, 4.016, 19.143], [7.308, 0.85, 24.666], [0.313, 3.57, 24.852], [5.558, 8.491, 26.681], [2.064, 4.684, 25.141], [9.061, 6.047, 26.621], [5.563, 3.244, 26.667], [1.447, 7.421, 17.574], [1.974, 8.975, 20.86], [8.72, 2.304, 14.721], [6.09, 1.029, 12.696], [9.836, 2.617, 15.966], [6.342, 1.912, 15.697], [4.977, 3.085, 14.452], [9.075, 2.16, 22.836], [4.506, 1.961, 20.168], [3.104, 7.121, 17.758], [1.383, 9.79, 15.064], [0.237, 2.541, 21.017], [7.584, 10.204, 16.611], [9.979, 6.377, 15.263], [2.6, 0.439, 18.823], [8.785, 3.823, 19.166], [4.006, 8.149, 16.585], [5.387, 2.139, 22.607], [1.275, 6.972, 12.001], [0.068, 7.696, 20.897], [1.843, 3.87, 13.802], [9.192, 9.75, 17.251], [7.345, 4.407, 18.406], [7.21, 9.341, 12.268], [0.432, 10.115, 16.566], [5.776, 9.784, 14.633], [7.311, 4.983, 21.049], [2.324, 3.219, 19.079], [3.832, 1.432, 13.637], [3.426, 5.507, 17.42], [2.202, 7.291, 22.417], [5.335, 7.334, 21.954], [9.244, 8.164, 16.632], [3.442, 1.903, 18.802], [10.291, 3.262, 12.07], [3.563, 7.465, 19.365]]}, "structure_after_r2SCAN": {"cell_angstrom": [10.5, 10.5, 32.0], "elements": "O O Si O O O O O O Si Si O Si Si Si O O O Si O O O Si O O O Si Si O O Si O O O Si O Si O O Si O O O O O Si O Si O Si Si O O Si Si Si O O O O O Si O O O O Si Si O O O O Hf O O Hf Hf O O Hf O O O Hf O O O O O O O O O Hf O O O Hf Hf O O Hf O Hf O O Hf O Hf O Hf O O O Hf O Hf Hf O O O O O Hf Hf O Hf Hf Hf Hf O O O O O O Hf O O O O Hf O O O Na O O Tc Na O O O Tc Tc O O Na O O O O Na O Na Tc Tc O O O O O Na O O O O Tc O O", "tags": "011110111000001011111011111000010110111000100010011000110110111011010101211221211111222112112222112221111222212121111222221121121111112211222222111111111111111111111111111111111111", "positions_angstrom": [[4.499, 5.243, 8.143], [1.943, 2.566, 9.789], [6.802, 6.75, 13.958], [8.197, 7.461, 10.605], [3.432, 7.532, 11.633], [5.368, 9.921, 7.973], [0.101, 5.508, 13.282], [10.453, 0.806, 11.149], [8.37, 4.959, 11.424], [0.792, 3.009, 8.794], [7.914, 2.068, 6.519], [8.447, 5.785, 8.653], [2.76, 0.124, 5.779], [0.438, 2.083, 6.009], [8.787, 5.999, 10.211], [2.792, 8.955, 5.366], [4.438, 3.38, 10.011], [10.385, 5.823, 10.626], [5.971, 10.013, 12.887], [8.215, 7.299, 13.327], [9.878, 8.824, 11.977], [0.823, 3.657, 5.624], [4.671, 6.511, 11.956], [6.049, 1.226, 9.986], [4.507, 9.814, 12.167], [6.582, 7.332, 15.436], [2.956, 3.349, 10.79], [3.788, 9.513, 8.167], [1.086, 4.467, 8.075], [6.609, 2.054, 5.514], [2.963, 7.455, 6.196], [2.806, 5.016, 10.428], [4.731, 3.863, 5.889], [6.707, 5.146, 13.901], [4.297, 4.97, 9.696], [4.02, 1.155, 5.361], [5.531, 4.126, 13.331], [3.078, 10.136, 14.661], [5.718, 7.356, 12.859], [8.201, 5.135, 7.196], [9.337, 1.757, 5.766], [6.716, 5.608, 6.627], [6.112, 3.457, 11.94], [8.079, 3.522, 7.223], [2.84, 0.066, 7.398], [6.01, 0.874, 8.389], [8.141, 1.951, 11.247], [5.057, 2.26, 6.047], [9.622, 5.495, 6.426], [9.673, 2.23, 10.987], [6.544, 2.005, 11.366], [3.342, 8.028, 7.674], [1.396, 0.926, 5.319], [5.08, 5.308, 6.614], [3.367, 9.128, 11.293], [9.954, 4.871, 12.005], [7.493, 1.018, 7.71], [0.415, -0.019, 13.673], [5.245, 6.03, 10.511], [1.676, 6.366, 6.213], [4.322, 5.218, 12.858], [8.349, 8.246, 12.009], [9.854, 2.873, 9.515], [4.261, 6.503, 5.816], [3.492, 9.514, 9.754], [2.862, 2.824, 12.244], [0.707, 5.04, 6.563], [0.374, 10.082, 12.056], [0.707, 1.94, 7.591], [1.865, 9.536, 11.766], [5.08, 1.998, 7.66], [4.758, 0.471, 16.711], [9.508, 3.87, 24.432], [7.816, 9.536, 20.307], [1.466, 7.927, 14.364], [4.256, 1.283, 25.537], [7.756, 1.284, 25.539], [0.517, 9.546, 20.275], [6.005, 5.232, 25.912], [9.521, 8.168, 20.701], [2.464, 9.476, 22.361], [10.354, 4.111, 16.055], [9.488, 9.407, 22.338], [7.753, 5.61, 21.763], [0.752, 8.006, 24.156], [9.509, 2.427, 25.961], [4.256, 8.005, 24.153], [9.399, 9.043, 18.239], [2.84, 1.309, 21.416], [4.26, 5.284, 23.953], [7.91, 5.45, 17.586], [4.239, 3.887, 20.359], [7.75, 8.004, 24.154], [9.5, 9.118, 24.439], [7.754, 5.285, 23.953], [9.501, -0.016, 25.911], [2.453, 3.99, 22.284], [2.335, 3.009, 20.502], [6.004, 9.122, 24.442], [7.76, 2.755, 24.145], [2.505, 2.425, 25.955], [0.826, 0.248, 21.764], [6.126, 9.301, 22.275], [6.221, 8.27, 20.323], [9.44, 4.187, 22.258], [0.756, 5.286, 23.952], [6.008, 3.872, 24.43], [6.004, -0.013, 25.918], [0.753, 6.529, 25.542], [7.802, 1.76, 20.364], [4.254, 6.53, 25.542], [6.006, 8.396, 18.208], [9.5, 7.673, 25.966], [6.09, 4.124, 22.28], [9.529, 2.871, 20.714], [7.886, 6.982, 20.234], [7.769, 0.317, 21.856], [0.754, 1.282, 25.536], [2.504, 5.23, 25.908], [4.258, 2.754, 24.143], [2.504, -0.017, 25.909], [0.752, 0.035, 23.952], [9.477, 6.716, 22.191], [0.755, 5.67, 21.768], [7.75, 6.529, 25.543], [7.905, 3.017, 16.348], [5.698, 8.832, 16.372], [2.504, 9.117, 24.437], [6.106, 2.897, 20.633], [4.19, 5.357, 21.87], [0.731, 4.245, 20.32], [1.284, 2.074, 15.137], [9.737, 1.108, 16.676], [4.396, 9.12, 20.374], [4.262, 0.035, 23.954], [2.504, 7.672, 25.964], [4.257, -0.097, 21.859], [6.224, 3.288, 18.433], [7.751, 0.035, 23.955], [0.756, 2.755, 24.141], [6.001, 7.676, 25.971], [2.508, 3.869, 24.43], [9.504, 5.232, 25.91], [6.007, 2.429, 25.956], [1.243, 6.84, 16.908], [2.369, 8.174, 20.209], [9.254, 2.375, 14.166], [6.131, 1.109, 12.654], [10.179, 2.508, 15.556], [6.369, 1.652, 15.288], [4.957, 3.152, 14.407], [9.547, 1.407, 22.13], [4.992, 1.113, 19.467], [2.916, 6.565, 17.006], [1.508, 9.557, 14.831], [0.698, 1.759, 20.284], [7.469, 10.176, 16.644], [9.977, 6.335, 15.263], [2.885, -0.436, 18.505], [9.322, 3.194, 18.54], [3.781, 7.961, 16.305], [5.846, 1.35, 21.903], [1.302, 6.932, 12.012], [0.486, 6.911, 20.186], [2.588, 4.06, 14.129], [9.166, 9.784, 16.752], [7.817, 3.801, 17.906], [7.254, 9.422, 12.074], [0.962, 9.784, 16.432], [5.885, 9.826, 14.458], [7.74, 4.254, 20.241], [2.894, 2.346, 18.264], [3.847, 1.456, 13.576], [3.28, 5.152, 16.161], [2.632, 6.494, 21.733], [5.75, 6.569, 21.456], [9.356, 8.652, 15.489], [3.861, 0.899, 18.186], [10.366, 3.299, 11.964], [3.38, 6.384, 18.62]]}, "run_times": ["melt and quench of 2 cells with the learned potential PET-MAD, 64 runs (180 atoms): 3,535 to 6,091 s each on 4 vCPUs (AMD EPYC).", "r²SCAN relaxation, 128 runs (180 atoms): 208 to 1,401 s each on 16 vCPUs (AMD EPYC, Intel Xeon).", "HSE06 single point (180 atoms): 2,008 s on 16 vCPUs (AMD EPYC)."]}